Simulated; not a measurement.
{"formula": "Ba3Sb2F", "space_group": "Cmcm", "property": "electric field gradients and quadrupole couplings", "method": {"name": "r²SCAN+rVV10", "program": "dft", "known_error": "In our tests on 74 crystals, 83 quadrupole couplings of various elements lay typically 10% from the measured ones, and within 25% four times in five, though small ones can be far off."}, "notes": ["The gradients are for atoms at rest. Vzz is the tensor's principal value of largest size. A coupling is the size of eQVzz/h, for the isotope's tabulated quadrupole moment Q (Stone, IAEA, INDC(NDS)-0833, 2021). A site's number counts its element's sites in the structure's order.", "Spin–orbit coupling is left out, which can move the gradients at and beside Sb. In our tests it moved some heavy elements' by next to nothing, and Bi's in Bi₂Se₃ by over half."], "caution": "Some of these results are doubtful; see the notes after them.", "structure": {"cell": {"a": 4.586, "b": 24.308, "c": 7.396}, "sites": [["Ba", "4c", 0, 0.2143, 0.25], ["Ba", "8f", 0, 0.4137, 0.0159], ["Sb", "4c", 0, 0.0082, 0.25], ["Sb", "4c", 0, 0.8237, 0.25], ["F", "4c", 0, 0.6555, 0.25]], "relaxed_in": "r²SCAN+rVV10", "starting_structure": "a calculated one from the Alexandria database"}, "values": {"sites": {"Ba1": {"Vzz_1e21_V_per_m2": -8.51, "asymmetry": 0.49, "isotope": "137Ba", "quadrupole_coupling_size_MHz": 48.6, "highest_NQR_line_MHz": 25.2}, "Ba2": {"Vzz_1e21_V_per_m2": 8.34, "asymmetry": 0.49, "isotope": "137Ba", "quadrupole_coupling_size_MHz": 47.6, "highest_NQR_line_MHz": 24.7}, "Sb1": {"Vzz_1e21_V_per_m2": 41.0, "asymmetry": 0.11, "Vzz_axis": "along c (towards a neighbouring Sb)", "isotope": "121Sb", "quadrupole_coupling_size_MHz": 539, "highest_NQR_line_MHz": 161}, "Sb2": {"Vzz_1e21_V_per_m2": -9.69, "asymmetry": 0.77, "Vzz_axis": "along b", "isotope": "121Sb", "quadrupole_coupling_size_MHz": 127, "highest_NQR_line_MHz": 35.0}, "F": {"Vzz_1e21_V_per_m2": -0.45, "asymmetry": 0.43}}}, "ground_state": {"method": "r²SCAN+rVV10", "program": "dft", "energy_above_hull_meV_per_atom": 65, "magnetic_order": "none"}, "notes_on_the_results": {"notes": ["By Löwdin's projections, Sb1's p orbital along the axis of Vzz holds 0.98 electrons, and the two across it 1.36 each on average; Sb2's p orbital along the axis of Vzz holds 1.37 electrons, and the two across it 1.30 each on average. These counts move charge from anions to cations, so they compare only between sites with like neighbours, and to about 0.03 electron. In our tests such counts followed large changes of a gradient, but not always those of about 10%.", "At Ba1, Ba2 and F, a coarser mesh of k-points may change the gradient by up to a quarter, or by 0.04 × 10²¹ V/m² where it is small."]}, "run_times": {"this_property": ["r²SCAN+rVV10 single point with electric field gradients, 2 runs (12 atoms): 15 s (450 k-points) and 18 s (288 k-points) on 16 vCPUs.", "r²SCAN+rVV10 single point (12 atoms, 288 k-points): 33 s on 16 vCPUs (Intel Xeon).", "Together these used 18 vCPU-minutes."]}}